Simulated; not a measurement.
{"formula": "CsAg2SbCl6", "space_group": "R3", "property": "band gap", "method": {"name": "HSE06, without phonons or spin–orbit coupling, but for the values that name the coupling", "program": "dft", "known_error": "In our tests on 80 compounds of Cu or Ag, HSE06 missed the measured gap by 0.35 eV on average, and was usually too narrow."}, "notes": ["HSE06's band edges were sought on its k-mesh, at points where the ground state's bands lie at or near their edges, and where its own levels pointed to a narrower gap. So a place that symmetry doesn't fix is usually taken from those bands, and is only rough.", "The change that spin–orbit coupling makes to the gap is from HSE06 made self-consistent with it.", "Coordinates of k are in the reciprocal axes of the conventional cell."], "structure": {"cell": {"a": 7.142, "c": 19.058}, "sites": [["Cs", "3a", 0, 0, 0], ["Ag", "3a", 0, 0, 0.2088], ["Ag", "3a", 0, 0, 0.7458], ["Sb", "3a", 0, 0, 0.5496], ["Cl", "9b", 0.0078, 0.3474, 0.4779], ["Cl", "9b", 0.1368, 0.7876, 0.3024]], "relaxed_in": "r²SCAN+rVV10", "starting_structure": "a calculated one from the Alexandria database"}, "values": {"band_gap_eV": 3.92, "gap_type": "indirect", "valence_top_at": "zone-boundary point k = (0, 0.5, 1)", "conduction_bottom_at": "zone-boundary point k = (0, 0, 1.5)", "least_direct_gap_eV": 3.96, "least_direct_gap_at": "near k = (0, 0, 0.33)", "band_gap_with_spin_orbit_eV": 3.71, "least_direct_gap_with_spin_orbit_eV": 3.75}, "ground_state": {"method": "r²SCAN+rVV10", "program": "dft", "energy_above_hull_meV_per_atom": 57, "band_gap_eV": 2.95, "band_gap_with_spin_orbit_eV": 2.77, "magnetic_order": "none"}, "run_times": {"this_property": ["HSE06 single point with band energies, 2 runs (10 atoms): 30 s (16 k-points, bands at 4 k-points) and 38 s (50 k-points, bands at 3 k-points) on 16 vCPUs (Intel Xeon).", "HSE06+SOC single point with band energies (10 atoms, 16 k-points, bands at 4 k-points): 2.9 min on 16 vCPUs (Intel Xeon).", "Together these used 65 vCPU-minutes."]}}